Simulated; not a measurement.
{"series": "Exchange of NEtMe in In(NEtMe)3 with a co-reactant, in the gas", "what_changes": "the co-reactant", "about": "These values are gathered from the members' own records, and the series may have further members that aren't given here. A pair of members is compared in the methods that have both. The methods disagree on it if two put it in opposite orders, each by more than any stated margin, and it's otherwise too close to tell if one is within that margin. Signs are counted likewise. A percentage is null where the mean size is within the margin. Agreement between methods doesn't show that they're right.", "quantities": [{"quantity": "the reaction's enthalpy at 298 K, in kJ/mol", "methods_and_checks": ["Single points, in Gaussian bases, on PBE0-D3(BJ) structures, with shared vibrational and spin–orbit terms. CCSD(T) is in a triple-zeta basis, with MP2's correction to quadruple zeta. A member may never have been made. The check that follows covers only the members that are marked as within it. On 30 measured exchange enthalpies (nearly all the mean, per ligand, of replacing all of a centre's halides, methyls or hydrides with HF or water), ωB97M-V is off by a mean of 5 kJ/mol (11%), and passes the marks that were set beforehand."], "members": [{"member": "HF, which leaves F on the centre and gives H–NEtMe", "ωB97M-V": -70.0, "PBE0-D3(BJ)": -68.8, "r²SCAN-D4": -78.4, "ωB97M(2)": -69.5, "CCSD(T)": -61.8}, {"member": "NH3, which leaves NH2 on the centre and gives H–NEtMe", "ωB97M-V": -1.6, "PBE0-D3(BJ)": -1.7, "r²SCAN-D4": -0.3, "ωB97M(2)": -1.5, "CCSD(T)": -0.8}, {"member": "H2O, which leaves OH on the centre and gives H–NEtMe", "ωB97M-V": -24.2, "PBE0-D3(BJ)": -23.1, "r²SCAN-D4": -28.6, "ωB97M(2)": -25.0, "CCSD(T)": -20.8}, {"member": "H2S, which leaves SH on the centre and gives H–NEtMe", "ωB97M-V": -82.7, "PBE0-D3(BJ)": -89.8, "r²SCAN-D4": -84.4, "ωB97M(2)": -83.6, "CCSD(T)": -81.8}], "agreement": {"margin": 4.0, "all methods": {"on_each_member's_sign": {"agree": 3, "disagree": 0, "too_close_to_tell": 1}, "on_each_pair's_order": {"agree": 6, "disagree": 0}}, "PBE0-D3(BJ) against ωB97M-V": {"on_each_member's_sign": {"agree": 3, "disagree": 0, "too_close_to_tell": 1}, "on_each_pair's_order": {"agree": 6, "disagree": 0}, "mean_difference": -1.22, "mean_absolute_difference_as_percent_of_the_mean_size": 5.3, "mean_absolute_difference_in_changes_between_members_as_percent_of_their_mean_size": 9.0}, "r²SCAN-D4 against ωB97M-V": {"on_each_member's_sign": {"agree": 3, "disagree": 0, "too_close_to_tell": 1}, "on_each_pair's_order": {"agree": 6, "disagree": 0}, "mean_difference": -3.3, "mean_absolute_difference_as_percent_of_the_mean_size": 8.9, "mean_absolute_difference_in_changes_between_members_as_percent_of_their_mean_size": 11.0}, "ωB97M(2) against ωB97M-V": {"on_each_member's_sign": {"agree": 3, "disagree": 0, "too_close_to_tell": 1}, "on_each_pair's_order": {"agree": 6, "disagree": 0}, "mean_difference": -0.275, "mean_absolute_difference_as_percent_of_the_mean_size": 1.3, "mean_absolute_difference_in_changes_between_members_as_percent_of_their_mean_size": 1.8}, "CCSD(T) against ωB97M-V": {"on_each_member's_sign": {"agree": 3, "disagree": 0, "too_close_to_tell": 1}, "on_each_pair's_order": {"agree": 6, "disagree": 0}, "mean_difference": 3.33, "mean_absolute_difference_as_percent_of_the_mean_size": 7.5, "mean_absolute_difference_in_changes_between_members_as_percent_of_their_mean_size": 8.5}}}, {"quantity": "the saddle point's enthalpy over the separate reactants at 298 K, in kJ/mol", "methods_and_checks": ["Single points, in Gaussian bases, on PBE0-D3(BJ) structures, with shared vibrational and spin–orbit terms. CCSD(T) is in a triple-zeta basis, with MP2's correction to quadruple zeta. A member may never have been made. The check that follows covers only the members that are marked as within it. A check on 9 measured activation energies (of β-hydride elimination from alkyls of B, Al and Ga, and of the decay of SiH4, Si2H6 and GeH4) missed its marks, as only 5 gave a saddle in PBE0. With ωB97M-V added for such saddles, 9 of the same cases give one, and ωB97M-V is off by a mean of 10 kJ/mol (6.3%), and most on Si2H6, whose saddle lies under its products. Its changes between like molecules are 83% off, and too few are clear for a verdict. Any complex of the two reactants isn't calculated here. Where a Lewis acid meets a base such as NH3 or H2O, the barrier from their complex can be higher by 100 kJ/mol or more."], "members": [{"member": "NH3, which leaves NH2 on the centre and gives H–NEtMe", "note": "The saddle lies below the separate reactants, which first bind to each other. In enthalpy the saddle lies below the separate products, so parting those takes more than this barrier.", "ωB97M-V": -29.9, "PBE0-D3(BJ)": -38.5, "r²SCAN-D4": -42.9, "ωB97M(2)": -28.8, "CCSD(T)": -30.2}, {"member": "H2O, which leaves OH on the centre and gives H–NEtMe", "note": "The saddle lies below the separate reactants, which first bind to each other. In enthalpy the saddle lies below the separate products, so parting those takes more than this barrier.", "ωB97M-V": -50.6, "PBE0-D3(BJ)": -54.6, "r²SCAN-D4": -62.6, "ωB97M(2)": -49.1, "CCSD(T)": -48.7}, {"member": "H2S, which leaves SH on the centre and gives H–NEtMe", "note": "PBE0-D3(BJ) gave no saddle here that could be followed down to both sides, so for this barrier the structures and vibrations of the saddle and the reactants are ωB97M-V's. The saddle lies below the separate reactants, which first bind to each other.", "ωB97M-V": -30.9, "PBE0-D3(BJ)": -43.4, "r²SCAN-D4": -46.5, "ωB97M(2)": -31.0, "CCSD(T)": -32.3}], "agreement": {"margin": 4.0, "all methods": {"on_each_member's_sign": {"agree": 3, "disagree": 0}, "on_each_pair's_order": {"agree": 2, "disagree": 0, "too_close_to_tell": 1}}, "PBE0-D3(BJ) against ωB97M-V": {"on_each_member's_sign": {"agree": 3, "disagree": 0}, "on_each_pair's_order": {"agree": 2, "disagree": 0, "too_close_to_tell": 1}, "mean_difference": -8.37, "mean_absolute_difference_as_percent_of_the_mean_size": 22.5, "mean_absolute_difference_in_changes_between_members_as_percent_of_their_mean_size": 41.1}, "r²SCAN-D4 against ωB97M-V": {"on_each_member's_sign": {"agree": 3, "disagree": 0}, "on_each_pair's_order": {"agree": 2, "disagree": 0, "too_close_to_tell": 1}, "mean_difference": -13.5, "mean_absolute_difference_as_percent_of_the_mean_size": 36.4, "mean_absolute_difference_in_changes_between_members_as_percent_of_their_mean_size": 17.4}, "ωB97M(2) against ωB97M-V": {"on_each_member's_sign": {"agree": 3, "disagree": 0}, "on_each_pair's_order": {"agree": 2, "disagree": 0, "too_close_to_tell": 1}, "mean_difference": 0.833, "mean_absolute_difference_as_percent_of_the_mean_size": 2.4, "mean_absolute_difference_in_changes_between_members_as_percent_of_their_mean_size": 7.7}, "CCSD(T) against ωB97M-V": {"on_each_member's_sign": {"agree": 3, "disagree": 0}, "on_each_pair's_order": {"agree": 2, "disagree": 0, "too_close_to_tell": 1}, "mean_difference": 0.0667, "mean_absolute_difference_as_percent_of_the_mean_size": 3.2, "mean_absolute_difference_in_changes_between_members_as_percent_of_their_mean_size": 15.9}}}]}